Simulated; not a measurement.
{"material": "amorphous Si₉₄Al₆ oxynitride with 85% N", "family": "silicate glasses and oxynitrides", "design": {"base": "Si", "second": "Al", "second_percent": 6, "third": null, "third_percent": 0, "fourth": null, "fourth_percent": 0, "nitrogen": 85}, "nominal_atomic_percent": {"Al": 2.52, "N": 49.32, "O": 8.7, "Si": 39.46}, "method": "One cell of this glass, which learned potentials quenched from the melt and DFT then relaxed. One cell's values scatter about the glass's. Springs kept the hot anions from pairing. So fast a quench leaves more disorder than a real glass has, and the composition may really crystallise or unmix. VASP then calculated the cells in r²SCAN+rVV10 at one k-point, without spin. A cell counts as relaxed if no force is over 0.15 eV/Å. A learned potential proposes how the ions follow a strain or a field, and directions in which it slides are pinned. That can leave one cell's modulus a fifth too high. The moduli are Voigt's averages, an upper bound. Neighbours are counted within 1.32 times the cation's usual distance to its three nearest anions, and their means are over the cations. The mean bond length averages each kind of bond's median. The formation energy is from the elements' crystals and molecules, whose runs had their own cutoff and k-meshes, with no correction. The electrons' responses are plain r²SCAN's. The spectrum is of independent electrons on a finer mesh, with the empty bands raised by HSE06's shift. Tauc's line is fitted where α is 30,000 to 200,000 per cm, and no gap is given where it ends well below the cells' lowest transitions. The index is at 633 nm, from ε∞ in a finite field, with that spectrum's dispersion.", "check_against_measurements": {"summary": "Against measurements on dense films and bulk glasses of oxides and oxynitrides, this method's mean error, and its root-mean-square error in a change, were: density 1% low and 5% (45 cases); Young's modulus 18% low and 21% (29 cases); index 1% high and 3% (34 cases); dielectric constant κ 3% low and 37% (76 cases); Tauc gap 13% low and 23% (31 cases, and 1 with no value). Over amorphous materials of all sorts, they were 1% high and 2% for 50 bond lengths, and 1% high and 13% for 53 coordination numbers. No formation energy or thermal conductivity was compared.", "properties": {"density": {"bar": "met", "least_change_taken_as_resolved": "12%"}, "Young's modulus": {"bar": "missed, with an error in a change of 21% (23% among films), against a bar of 11% and 64% for predicting no change", "least_change_taken_as_resolved": "26%"}, "refractive index": {"bar": "missed, with an error in a change of 4.1% among films, against a bar of 3.5% and 19% for predicting no change", "least_change_taken_as_resolved": "7%"}, "dielectric constant κ": {"bar": "missed, with an error in a change of 37% (45% among films), against a bar of 15% and 90% for predicting no change", "least_change_taken_as_resolved": "57%"}, "Tauc gap": {"bar": "missed, with an error in a change of 23%, against a bar of 9% and 39% for predicting no change", "least_change_taken_as_resolved": "26%"}, "mean bond length": {"bar": "missed, with an error in a change of 2.7% among films, against a bar of 2% and 22% for predicting no change", "least_change_taken_as_resolved": "4%"}, "mean coordination number": {"bar": "missed, with an error in a change of 13% (15% among films), against a bar of 10% and 69% for predicting no change", "least_change_taken_as_resolved": "17%"}}}, "atoms_in_the_cell": {"Al": 2, "N": 50, "O": 8, "Si": 40}, "density_g_per_cm3": 3.047, "youngs_modulus_gpa": 256.218, "mean_coordination": 4.0, "mean_bond_length_angstrom": 1.733, "formation_energy_ev_per_atom": -1.316, "bulk_modulus_gpa": 170.254, "shear_modulus_gpa": 102.555, "failures": [], "structure_from_the_learned_potential": {"cubic_cell_side_angstrom": 10.299, "positions_angstrom": {"Al": [[4.459, 6.327, 0.048], [4.455, 9.253, 9.271]], "N": [[9.658, 5.614, 7.738], [4.918, 1.035, 4.033], [8.979, 4.841, 2.945], [3.108, 5.597, 1.091], [0.49, 2.825, 6.193], [2.398, 2.052, 4.271], [4.457, 0.484, 10.229], [7.038, 4.477, 8.228], [7.995, 4.647, 5.607], [4.988, 8.488, 5.439], [3.17, 1.891, 6.967], [10.294, 6.164, 5.132], [2.907, 4.352, 5.874], [0.63, 8.581, 6.12], [0.67, 0.684, 7.724], [1.075, 6.439, 9.841], [7.309, 0.996, 9.426], [3.447, 9.712, 7.782], [6.983, 8.774, 3.44], [3.161, 2.793, 1.686], [2.489, 9.566, 4.346], [7.656, 7.313, 6.213], [0.663, 6.414, 2.262], [8.779, 2.368, 4.036], [6.129, 7.289, 0.839], [8.488, 5.322, 0.143], [1.398, 8.69, 1.152], [4.427, 5.51, 8.553], [9.722, 3.104, 8.992], [4.1, 4.714, 3.362], [8.495, 0.393, 1.934], [3.436, 8.134, 10.231], [5.786, 2.889, 6.089], [1.428, 4.355, 3.585], [2.058, 1.681, 9.704], [0.658, 4.079, 0.885], [5.112, 2.683, 8.791], [2.607, 6.848, 4.666], [8.711, 2.722, 1.285], [2.147, 6.426, 7.253], [6.164, 6.556, 3.732], [8.582, 1.737, 6.838], [6.408, 3.709, 3.696], [5.276, 5.458, 5.97], [5.361, 4.554, 0.549], [8.509, 9.484, 7.642], [8.79, 7.982, 1.322], [9.997, 8.828, 3.373], [4.189, 8.215, 2.696], [5.883, 0.538, 7.144]], "O": [[0.663, 1.785, 2.405], [7.817, 7.306, 9.058], [10.264, 0.511, 4.911], [0.726, 8.702, 8.781], [6.229, 1.916, 1.104], [3.027, 0.254, 2.001], [1.723, 4.182, 8.663], [5.789, 8.513, 8.041]], "Si": [[2.778, 5.116, 4.334], [1.012, 3.165, 9.755], [3.067, 8.842, 1.549], [2.378, 0.815, 8.065], [1.054, 5.657, 8.323], [1.656, 8.014, 9.887], [7.582, 0.66, 7.734], [8.938, 5.971, 6.171], [6.576, 7.781, 4.871], [8.056, 3.92, 4.037], [8.418, 9.134, 2.618], [7.76, 1.435, 0.759], [0.716, 9.435, 4.616], [10.05, 2.168, 7.627], [5.478, 5.121, 4.221], [5.497, 4.312, 9.189], [7.788, 6.956, 0.357], [2.202, 2.795, 5.84], [1.826, 2.848, 2.872], [3.181, 1.39, 0.68], [8.665, 4.638, 8.834], [10.295, 9.416, 7.525], [3.314, 0.708, 3.788], [7.467, 8.115, 7.746], [4.06, 4.305, 1.616], [4.887, 9.455, 6.853], [0.1, 7.95, 1.968], [1.346, 7.031, 5.873], [9.568, 1.861, 5.41], [6.552, 4.408, 6.561], [1.472, 5.601, 0.981], [0.135, 5.479, 3.56], [5.873, 7.71, 2.466], [3.602, 8.224, 4.339], [3.73, 5.454, 6.992], [5.642, 2.4, 4.475], [9.35, 1.75, 2.531], [5.715, 1.548, 9.901], [9.22, 4.31, 1.293], [4.899, 1.998, 7.233]]}}, "structure_relaxed_by_dft": {"cubic_cell_side_angstrom": 10.301, "positions_angstrom": {"Al": [[4.46, 6.324, 0.049], [4.456, 9.238, 9.27]], "N": [[9.663, 5.608, 7.732], [4.926, 1.016, 4.047], [8.977, 4.855, 2.943], [3.12, 5.589, 1.099], [0.488, 2.816, 6.196], [2.409, 2.061, 4.27], [4.446, 0.476, 10.229], [7.04, 4.478, 8.225], [7.991, 4.658, 5.603], [4.987, 8.492, 5.442], [3.169, 1.883, 6.97], [10.297, 6.172, 5.131], [2.903, 4.351, 5.883], [0.632, 8.591, 6.118], [0.666, 0.682, 7.748], [1.084, 6.435, 9.847], [7.311, 0.999, 9.429], [3.445, 9.711, 7.788], [6.993, 8.765, 3.446], [3.167, 2.796, 1.685], [2.484, 9.569, 4.343], [7.657, 7.314, 6.216], [0.67, 6.426, 2.258], [8.776, 2.377, 4.032], [6.13, 7.287, 0.841], [8.493, 5.329, 0.139], [1.406, 8.702, 1.137], [4.427, 5.5, 8.562], [9.715, 3.108, 8.995], [4.095, 4.701, 3.374], [8.495, 0.393, 1.934], [3.442, 8.113, 10.232], [5.773, 2.9, 6.085], [1.423, 4.359, 3.589], [2.057, 1.687, 9.709], [0.659, 4.078, 0.896], [5.11, 2.68, 8.797], [2.612, 6.847, 4.666], [8.706, 2.724, 1.288], [2.155, 6.431, 7.254], [6.15, 6.557, 3.738], [8.577, 1.738, 6.835], [6.404, 3.709, 3.695], [5.263, 5.456, 5.979], [5.377, 4.557, 0.557], [8.514, 9.486, 7.643], [8.79, 7.982, 1.324], [10.003, 8.829, 3.366], [4.193, 8.225, 2.696], [5.886, 0.545, 7.149]], "O": [[0.663, 1.79, 2.405], [7.813, 7.306, 9.059], [10.26, 0.52, 4.898], [0.735, 8.68, 8.766], [6.216, 1.914, 1.101], [3.025, 0.258, 2.002], [1.714, 4.182, 8.668], [5.798, 8.526, 8.045]], "Si": [[2.773, 5.109, 4.342], [1.007, 3.165, 9.763], [3.077, 8.844, 1.542], [2.375, 0.814, 8.074], [1.058, 5.664, 8.324], [1.665, 8.006, 9.88], [7.583, 0.66, 7.735], [8.939, 5.978, 6.171], [6.571, 7.779, 4.877], [8.052, 3.929, 4.032], [8.422, 9.133, 2.618], [7.756, 1.438, 0.765], [0.714, 9.445, 4.613], [10.044, 2.165, 7.63], [5.472, 5.118, 4.222], [5.508, 4.308, 9.2], [7.789, 6.956, 0.357], [2.202, 2.794, 5.843], [1.83, 2.857, 2.868], [3.177, 1.394, 0.682], [8.666, 4.637, 8.831], [10.298, 9.422, 7.525], [3.318, 0.711, 3.796], [7.471, 8.119, 7.747], [4.076, 4.305, 1.629], [4.884, 9.467, 6.851], [0.107, 7.959, 1.954], [1.349, 7.036, 5.872], [9.564, 1.869, 5.407], [6.551, 4.413, 6.559], [1.483, 5.597, 0.987], [0.135, 5.491, 3.556], [5.875, 7.708, 2.467], [3.603, 8.229, 4.34], [3.733, 5.457, 6.998], [5.649, 2.392, 4.473], [9.351, 1.749, 2.532], [5.708, 1.533, 9.894], [9.221, 4.314, 1.293], [4.894, 2.004, 7.233]]}}, "run_times": ["melt and quench on the learned potential PET-MAD-S 1.6 (with VASP's single points, to correct its pressure), 6 runs (98 to 100 atoms): 5,587 to 10,502 s each on 4 vCPUs (AMD EPYC).", "r²SCAN+rVV10 relaxation in VASP, 6 runs (98 to 100 atoms): 209 to 350 s each on 16 vCPUs (AMD EPYC, Intel Xeon).", "r²SCAN response to a field in VASP, 4 runs (98 to 100 atoms): 645 to 2,766 s each on 16 vCPUs (AMD EPYC).", "r²SCAN+rVV10 force constants in VASP, 4 runs (98 to 100 atoms): 328 to 964 s each on 16 vCPUs (AMD EPYC, Intel Xeon).", "r²SCAN+rVV10 elastic constants in VASP, 6 runs (98 to 100 atoms): 471 to 911 s each on 16 vCPUs (AMD EPYC, Intel Xeon).", "HSE06 levels in VASP, 4 runs (98 to 100 atoms): 92 to 272 s each on 16 vCPUs (AMD EPYC, Intel Xeon).", "r²SCAN optical spectrum in VASP, 4 runs (98 to 100 atoms): 305 to 511 s each on 16 vCPUs (AMD EPYC, Intel Xeon)."]}